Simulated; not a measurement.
{"series": "The ions of MCp(CO)(NH3), in the gas", "what_changes": "the central atom, M", "about": "These values are gathered from the members' own records, and the series may have further members that aren't given here. A pair of members is compared in the methods that have both. The methods disagree on it if two put it in opposite orders, each by more than any stated margin, and it's otherwise too close to tell if one is within that margin. Signs are counted likewise. A percentage is null where the mean size is within the margin. Agreement between methods doesn't show that they're right.", "quantities": [{"quantity": "the vertical ionisation energy, in eV", "methods_and_checks": ["Single points in PySCF, in a triple-zeta basis with diffuse functions (quadruple zeta for CCSD(T)), on ωB97X-D3(BJ) structures, with a shared spin–orbit shift and, unless the value is vertical, zero-point energy. A member may never have been made. The check that follows covers only the members that are marked as within it. On 24 measured vertical ionisation energies of transition metals' compounds (d⁰ and d¹⁰ halides and oxides, metallocenes and two carbonyls), ωB97M-V is off by a mean of 0.22 eV (2.3%), which passes the limit of 5% that was set beforehand, as do its trends."], "members": [{"member": "MnCp(CO)(NH3)", "note": "The methods disagree on the spin of MnCp(CO)(NH3): the singlet is lower in B2GP-PLYP-D3(BJ), by up to 0.38 eV. The relaxed MnCp(CO)(NH3) is taken as the triplet in every method. In r²SCAN-D4, MnCp(CO)(NH3)⁺ at the neutral's structure slid away from the electronic state that it started in. Its own record has more doubts.", "ωB97M-V": 5.91, "PBE0-D3(BJ)": 5.9, "r²SCAN-D4": 6.04, "B2GP-PLYP-D3(BJ)": 5.58}, {"member": "CoCp(CO)(NH3)", "note": "The methods disagree on the spin of CoCp(CO)(NH3): the singlet is lower in r²SCAN-D4 and B2GP-PLYP-D3(BJ), by up to 1.28 eV. The relaxed CoCp(CO)(NH3) is taken as the triplet in every method. In the reference determinant of B2GP-PLYP-D3(BJ), CoCp(CO)(NH3)⁺ at the neutral's structure is a mixture of spins (⟨S²⟩ is 1.30, against 0.75 for a pure doublet), which makes B2GP-PLYP-D3(BJ) less sure. Its own record has more doubts.", "ωB97M-V": 6.23, "PBE0-D3(BJ)": 6.27, "r²SCAN-D4": 6.13, "B2GP-PLYP-D3(BJ)": 6.1}, {"member": "IrCp(CO)(NH3)", "ωB97M-V": 6.21, "PBE0-D3(BJ)": 6.17, "r²SCAN-D4": 6.13, "B2GP-PLYP-D3(BJ)": 6.29}], "agreement": {"margin": 0.05, "all methods": {"on_each_member's_sign": {"agree": 3, "disagree": 0}, "on_each_pair's_order": {"agree": 2, "disagree": 1}}, "PBE0-D3(BJ) against ωB97M-V": {"on_each_member's_sign": {"agree": 3, "disagree": 0}, "on_each_pair's_order": {"agree": 2, "disagree": 0, "too_close_to_tell": 1}, "mean_difference": -0.00333, "mean_absolute_difference_as_percent_of_the_mean_size": 0.5, "mean_absolute_difference_in_changes_between_members_as_percent_of_their_mean_size": 25.0}, "r²SCAN-D4 against ωB97M-V": {"on_each_member's_sign": {"agree": 3, "disagree": 0}, "on_each_pair's_order": {"agree": 2, "disagree": 0, "too_close_to_tell": 1}, "mean_difference": -0.0167, "mean_absolute_difference_as_percent_of_the_mean_size": 1.7, "mean_absolute_difference_in_changes_between_members_as_percent_of_their_mean_size": 71.9}, "B2GP-PLYP-D3(BJ) against ωB97M-V": {"on_each_member's_sign": {"agree": 3, "disagree": 0}, "on_each_pair's_order": {"agree": 2, "disagree": 0, "too_close_to_tell": 1}, "mean_difference": -0.127, "mean_absolute_difference_as_percent_of_the_mean_size": 2.9, "mean_absolute_difference_in_changes_between_members_as_percent_of_their_mean_size": 128.1}}}, {"quantity": "the adiabatic ionisation energy, in eV", "methods_and_checks": ["Single points in PySCF, in a triple-zeta basis with diffuse functions (quadruple zeta for CCSD(T)), on ωB97X-D3(BJ) structures, with a shared spin–orbit shift and, unless the value is vertical, zero-point energy. A member may never have been made. Each ion has the lowest form that any start reached. Other isomers weren't searched for, and may lie lower. The check that follows covers only the members that are marked as within it. On 23 measured adiabatic ionisation energies of transition metals' compounds (small oxides, carbonyls, Cp compounds and three monofluorides), ωB97M-V is off by a mean of 0.22 eV (2.9%), which passes the limit of 5% that was set beforehand, as do its trends."], "members": [{"member": "MnCp(CO)(NH3)", "note": "The methods disagree on the spin of MnCp(CO)(NH3): the singlet is lower in B2GP-PLYP-D3(BJ), by up to 0.38 eV. The relaxed MnCp(CO)(NH3) is taken as the triplet in every method. The methods disagree on the spin of MnCp(CO)(NH3)⁺: the quartet is lower in r²SCAN-D4, by up to 0.16 eV. The relaxed MnCp(CO)(NH3)⁺ is taken as the sextet in every method. Its own record has more doubts.", "ωB97M-V": 5.26, "PBE0-D3(BJ)": 5.37, "r²SCAN-D4": 6.08, "B2GP-PLYP-D3(BJ)": 4.94}, {"member": "CoCp(CO)(NH3)", "note": "The methods disagree on the spin of CoCp(CO)(NH3): the singlet is lower in r²SCAN-D4 and B2GP-PLYP-D3(BJ), by up to 1.28 eV. The relaxed CoCp(CO)(NH3) is taken as the triplet in every method. In the reference determinant of B2GP-PLYP-D3(BJ), CoCp(CO)(NH3) is a mixture of spins (⟨S²⟩ is 2.51, against 2.00 for a pure triplet), which makes B2GP-PLYP-D3(BJ) less sure. Its own record has more doubts.", "ωB97M-V": 5.79, "PBE0-D3(BJ)": 5.85, "r²SCAN-D4": 5.73, "B2GP-PLYP-D3(BJ)": 5.43}, {"member": "IrCp(CO)(NH3)", "ωB97M-V": 6.01, "PBE0-D3(BJ)": 6.02, "r²SCAN-D4": 6.04, "B2GP-PLYP-D3(BJ)": 6.16}], "agreement": {"margin": 0.05, "all methods": {"on_each_member's_sign": {"agree": 3, "disagree": 0}, "on_each_pair's_order": {"agree": 1, "disagree": 1, "too_close_to_tell": 1}}, "PBE0-D3(BJ) against ωB97M-V": {"on_each_member's_sign": {"agree": 3, "disagree": 0}, "on_each_pair's_order": {"agree": 3, "disagree": 0}, "mean_difference": 0.06, "mean_absolute_difference_as_percent_of_the_mean_size": 1.1, "mean_absolute_difference_in_changes_between_members_as_percent_of_their_mean_size": 13.3}, "r²SCAN-D4 against ωB97M-V": {"on_each_member's_sign": {"agree": 3, "disagree": 0}, "on_each_pair's_order": {"agree": 1, "disagree": 1, "too_close_to_tell": 1}, "mean_difference": 0.263, "mean_absolute_difference_as_percent_of_the_mean_size": 5.3, "mean_absolute_difference_in_changes_between_members_as_percent_of_their_mean_size": 117.3}, "B2GP-PLYP-D3(BJ) against ωB97M-V": {"on_each_member's_sign": {"agree": 3, "disagree": 0}, "on_each_pair's_order": {"agree": 3, "disagree": 0}, "mean_difference": -0.177, "mean_absolute_difference_as_percent_of_the_mean_size": 4.9, "mean_absolute_difference_in_changes_between_members_as_percent_of_their_mean_size": 68.0}}}, {"quantity": "the adiabatic electron affinity, in eV", "methods_and_checks": ["Single points in PySCF, in a triple-zeta basis with diffuse functions (quadruple zeta for CCSD(T)), on ωB97X-D3(BJ) structures, with a shared spin–orbit shift and, unless the value is vertical, zero-point energy. A member may never have been made. Each ion has the lowest form that any start reached. Other isomers weren't searched for, and may lie lower. The check that follows covers only the members that are marked as within it. On 36 measured adiabatic electron affinities of transition metals' compounds (mostly oxides and carbonyls, with only two halides), ωB97M-V is off by a mean of 0.20 eV (9.8%), which passes the limit of 12% that was set beforehand, as do its trends."], "members": [{"member": "MnCp(CO)(NH3)", "note": "MnCp(CO)(NH3)⁻ has 1 stretched or broken Mn–N bond (4.01 Å). Without the long bond, its pieces are C6H5MnO (Hirshfeld charge -0.94) and NH3 (Hirshfeld charge -0.06). So this value isn't comparable with an intact ion's. The methods disagree on the spin of MnCp(CO)(NH3): the singlet is lower in B2GP-PLYP-D3(BJ), by up to 0.38 eV. The relaxed MnCp(CO)(NH3) is taken as the triplet in every method. The quintet of MnCp(CO)(NH3) lies too close to its triplet to be sure of its spin. Its own record has more doubts.", "ωB97M-V": 0.25, "PBE0-D3(BJ)": 0.46, "r²SCAN-D4": 0.38, "B2GP-PLYP-D3(BJ)": 0.26}, {"member": "CoCp(CO)(NH3)", "note": "CoCp(CO)(NH3)⁻ has 1 stretched or broken Co–N bond (3.77 Å). Without the long bond, its pieces are C6H5CoO (Hirshfeld charge -0.95) and NH3 (Hirshfeld charge -0.05). So this value isn't comparable with an intact ion's. The methods disagree on the spin of CoCp(CO)(NH3): the singlet is lower in r²SCAN-D4 and B2GP-PLYP-D3(BJ), by up to 1.28 eV. The relaxed CoCp(CO)(NH3) is taken as the triplet in every method. In the reference determinant of B2GP-PLYP-D3(BJ), CoCp(CO)(NH3) is a mixture of spins (⟨S²⟩ is 2.51, against 2.00 for a pure triplet), which makes B2GP-PLYP-D3(BJ) less sure. Its own record has more doubts.", "ωB97M-V": 0.54, "PBE0-D3(BJ)": 0.55, "r²SCAN-D4": 0.8, "B2GP-PLYP-D3(BJ)": 0.75}, {"member": "IrCp(CO)(NH3)", "note": "IrCp(CO)(NH3)⁻ has 1 stretched or broken Ir–N bond (3.73 Å). Without the long bond, its pieces are C6H5IrO (Hirshfeld charge -0.92) and NH3 (Hirshfeld charge -0.08). So this value isn't comparable with an intact ion's.", "ωB97M-V": 0.33, "PBE0-D3(BJ)": 0.37, "r²SCAN-D4": 0.52, "B2GP-PLYP-D3(BJ)": 0.4}], "agreement": {"margin": 0.05, "all methods": {"on_each_member's_sign": {"agree": 3, "disagree": 0}, "on_each_pair's_order": {"agree": 2, "disagree": 1}}, "PBE0-D3(BJ) against ωB97M-V": {"on_each_member's_sign": {"agree": 3, "disagree": 0}, "on_each_pair's_order": {"agree": 2, "disagree": 1}, "mean_difference": 0.0867, "mean_absolute_difference_as_percent_of_the_mean_size": 23.2, "mean_absolute_difference_in_changes_between_members_as_percent_of_their_mean_size": 69.0}, "r²SCAN-D4 against ωB97M-V": {"on_each_member's_sign": {"agree": 3, "disagree": 0}, "on_each_pair's_order": {"agree": 3, "disagree": 0}, "mean_difference": 0.193, "mean_absolute_difference_as_percent_of_the_mean_size": 51.8, "mean_absolute_difference_in_changes_between_members_as_percent_of_their_mean_size": 44.8}, "B2GP-PLYP-D3(BJ) against ωB97M-V": {"on_each_member's_sign": {"agree": 3, "disagree": 0}, "on_each_pair's_order": {"agree": 3, "disagree": 0}, "mean_difference": 0.0967, "mean_absolute_difference_as_percent_of_the_mean_size": 25.9, "mean_absolute_difference_in_changes_between_members_as_percent_of_their_mean_size": 69.0}}}, {"quantity": "the peak of the total cross section for ionisation by electrons, in Å²", "methods_and_checks": ["The binary-encounter-Bethe (BEB) model, on PySCF's Hartree–Fock orbitals with its threshold moved to DFT's ionisation energy, or on G₀W₀'s levels from ωB97X-D3(BJ). Both have core potentials beyond Ne. On 1 measured peak cross section of a transition metal's compound, BEB on Hartree–Fock's levels is off by 0.30 Å² (2.0%), but that is too few to judge."], "members": [{"member": "MnCp(CO)(NH3)", "note": "The quintet of MnCp(CO)(NH3) lies too close to its triplet to be sure of its spin. The methods disagree on the spin of MnCp(CO)(NH3): the singlet is lower in B2GP-PLYP-D3(BJ), by up to 0.38 eV. The relaxed MnCp(CO)(NH3) is taken as the triplet in every method. Its own record has more doubts.", "BEB on Hartree–Fock's levels": 20.1, "BEB on G₀W₀'s levels": 24.4}, {"member": "CoCp(CO)(NH3)", "note": "The methods disagree on the spin of CoCp(CO)(NH3): the singlet is lower in r²SCAN-D4 and B2GP-PLYP-D3(BJ), by up to 1.28 eV. The relaxed CoCp(CO)(NH3) is taken as the triplet in every method. In the reference determinant of B2GP-PLYP-D3(BJ), CoCp(CO)(NH3) is a mixture of spins (⟨S²⟩ is 2.51, against 2.00 for a pure triplet), which makes B2GP-PLYP-D3(BJ) less sure.", "BEB on Hartree–Fock's levels": 19.7, "BEB on G₀W₀'s levels": 23.5}, {"member": "IrCp(CO)(NH3)", "BEB on Hartree–Fock's levels": 23.6, "BEB on G₀W₀'s levels": 28.1}], "agreement": {"BEB on G₀W₀'s levels against BEB on Hartree–Fock's levels": {"on_each_member's_sign": {"agree": 3, "disagree": 0}, "on_each_pair's_order": {"agree": 3, "disagree": 0}, "mean_difference": 4.2, "mean_absolute_difference_as_percent_of_the_mean_size": 19.9, "mean_absolute_difference_in_changes_between_members_as_percent_of_their_mean_size": 17.9}}}, {"quantity": "the mean static electronic polarisability, in Å³", "methods_and_checks": ["ωB97M-V without its VV10 term, in PySCF, with all electrons in x2c-TZVPPall and diffuse functions. The polarisability is the electronic part alone, from the dipole in small static fields. The check that follows covers only the members that are marked as within it. On 16 measured polarisabilities (of hydrides, halides, three metallocenes and OsO4), ωB97M-V is off by a mean of 0.31 Å³ (3.6%), which passes the limit of 6% that was set beforehand, as do its trends."], "members": [{"member": "MnCp(CO)(NH3)", "note": "The quintet of MnCp(CO)(NH3) lies too close to its triplet to be sure of its spin. The methods disagree on the spin of MnCp(CO)(NH3): the singlet is lower in B2GP-PLYP-D3(BJ), by up to 0.38 eV. The relaxed MnCp(CO)(NH3) is taken as the triplet in every method. Its own record has more doubts.", "ωB97M-V": 16.4}, {"member": "CoCp(CO)(NH3)", "note": "The methods disagree on the spin of CoCp(CO)(NH3): the singlet is lower in r²SCAN-D4 and B2GP-PLYP-D3(BJ), by up to 1.28 eV. The relaxed CoCp(CO)(NH3) is taken as the triplet in every method. In the reference determinant of B2GP-PLYP-D3(BJ), CoCp(CO)(NH3) is a mixture of spins (⟨S²⟩ is 2.51, against 2.00 for a pure triplet), which makes B2GP-PLYP-D3(BJ) less sure.", "ωB97M-V": 16.5}, {"member": "IrCp(CO)(NH3)", "ωB97M-V": 17.3}]}]}